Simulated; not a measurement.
{"formula": "SrCa(O2)2", "space_group": "C2/m", "property": "band gap under pressure", "method": {"name": "r²SCAN, from cells of slightly less and more volume with the shape and atoms relaxed, at 0 K", "program": "dft", "known_error": "In our tests of r²SCAN on nine mostly stiff crystals without moments, the gap's dE/d ln V was on average 1.0 eV from the measured one and its dE/dP 7 meV per GPa, though a soft crystal's error per GPa can be many times that."}, "notes": ["The remaining notes are on the crystal's structure and ground state.", "The gap in r²SCAN is typically 20 to 30% too narrow, by our tests."], "caution": "Some of these results are doubtful; see the notes after them.", "structure": {"cell": {"a": 6.164, "b": 4.777, "c": 5.591, "beta": 92.58}, "sites": [["Sr", "2a", 0, 0, 0], ["Ca", "2d", 0, 0.5, 0.5], ["O", "4i", 0.1102, 0, 0.452], ["O", "4i", 0.4127, 0, 0.0882]], "relaxed_in": "r²SCAN", "starting_structure": "a calculated one from the Open Quantum Materials Database"}, "values": {"gap_slope_with_pressure_meV_per_GPa": null, "gap_slope_with_log_volume_eV": null, "least_direct_gap_slope_with_log_volume_eV": null, "hydrostatic_bulk_modulus_GPa": 68.9}, "ground_state": {"method": "r²SCAN", "program": "dft", "energy_above_hull_meV_per_atom": 37, "band_gap_eV": 2.93, "magnetic_order": "none"}, "notes_on_the_results": {"notes": ["With 2% less and more volume (steps of 0.02 in ln V), and the shape and atoms relaxed, the pressure changes by +1.40 and −1.36 GPa, which is a bulk modulus of 68.9 GPa. Each 1% of volume changes a by −0.08%, b by 0.15% and c by 0.93%, and the angles too.", "The r²SCAN gap changes by +93 meV when squeezed and by −147 meV when stretched. Those make no single slope. The squeezed side alone gives a dE/d ln V of −4.67 eV and the stretched side −7.37, and neither counts as a result.", "The least direct gap changes by +159 meV when squeezed and by −127 meV when stretched. Those make no single slope. The squeezed side alone gives a dE/d ln V of −7.95 eV and the stretched side −6.33, and neither counts as a result.", "The remaining notes are on the crystal's structure and ground state.", "Another structure of this formula, one from OQMD in space group C2, lies 19 meV per atom below the crystal."]}, "run_times": {"this_property": ["r²SCAN relaxation in a fixed cell, 9 runs (6 atoms, 500 k-points): from 6 s (3 steps) to 10 s (4 steps) on 16 vCPUs (AMD EPYC), summing to 74 s.", "r²SCAN single point with band energies, 3 runs (6 atoms, bands at 89 k-points): from 6 s (120 k-points) to 7 s (100 k-points) on 4 vCPUs (AMD EPYC), summing to 19 s.", "Together these used 21 vCPU-minutes."]}}